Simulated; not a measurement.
{"formula": "Ca2SnMoO6", "space_group": "P2_1/c", "property": "effective masses", "method": {"name": "r²SCAN without spin–orbit coupling or phonons, as the bare bands' conductivity masses, averaged over each edge's carriers at 300 K", "program": "The DFT code and BoltzTraP2 26.3.1", "known_error": "We have no test on magnets or on bands as narrow as its electrons' and holes', whose masses depend strongly on the functional, and whose real carriers often hop as small polarons."}, "notes": ["A carrier's mass is the harmonic mean over directions.", "The distance to the next band is the least at one k-point, among the states within 0.1 eV of the edge.", "A density-of-states mass is that of one band with both spins which would hold as many carriers.", "Spin–orbit coupling on its heavy atoms can change the masses markedly.", "The moments are held in their order, which a real crystal may have lost at 300 K. Another order, even of nearly the same energy, can halve or double a heavy mass.", "Coordinates of k are in the reciprocal axes of the conventional cell.", "The remaining notes are on the crystal's structure and ground state.", "r²SCAN can choose the wrong magnetic order, or give one to a crystal that really has none."], "caution": "Some of these results are doubtful; see the notes after them.", "values": {"electron_mass_mₑ": 4.5, "electron_masses_by_direction_mₑ": {"at 18° from the normal to the bc plane": 2.3, "along b": 5.4, "at 18° from c": 20}, "electron_density_of_states_mass_mₑ": 3.9, "effective_density_of_conduction_states_at_300_K_per_cm3": 1.9e+20, "conduction_bottom_at": "zone-boundary point k = (0.5, 0, 0)", "distance_to_the_next_conduction_band_of_its_spin_eV": 0.0, "distance_to_the_conduction_bottom_of_the_other_spin_eV": 0.72, "hole_mass_mₑ": 6.1, "hole_masses_by_direction_mₑ": {"at 21° from the normal to the bc plane": 4.2, "along b": 4.6, "along [10−1]": 30}, "hole_density_of_states_mass_mₑ": 6.9, "effective_density_of_valence_states_at_300_K_per_cm3": 4.5e+20, "valence_top_at": "near k = (0.29, 0, −0.56)", "distance_to_the_next_valence_band_of_its_spin_eV": 0.0, "distance_to_the_valence_top_of_the_other_spin_eV": 2.93}, "structure": {"cell": {"a": 5.463, "b": 5.714, "c": 9.493, "beta": 124.65}, "sites": [["Ca", "4e", 0.2653, 0.0546, 0.7497], ["Sn", "2a", 0, 0, 0], ["Mo", "2d", 0.5, 0, 0.5], ["O", "4e", 0.1536, 0.0389, 0.2548], ["O", "4e", 0.2519, 0.6975, 0.05], ["O", "4e", 0.3552, 0.1972, 0.0544]], "relaxed_in": "r²SCAN", "starting_structure": "a calculated one from the Alexandria database"}, "ground_state": {"method": "r²SCAN", "program": "dft", "energy_above_hull_meV_per_atom": 87, "magnetic_order": "ferromagnetic"}, "notes_on_the_results": {"notes": ["The gap of these bands, 0.39 eV, is well under HSE06's, 1.73, but HSE06 can overstate the gaps of such compounds, so either may be the nearer.", "The real crystal may be a metal, without these band edges.", "The remaining notes are on the crystal's structure and ground state.", "Without a U, the gap in r²SCAN of a compound with moments on an open d shell can be several times too narrow."]}, "run_times": {"this_property": ["r²SCAN single point with band energies, 5 runs (20 atoms, 192 k-points, spin-polarised): from 31 s (bands at 67 k-points) to 77 s (bands at 284 k-points) on 16 vCPUs (AMD EPYC), summing to 4.7 min.", "BoltzTraP2, band interpolation and Boltzmann transport (20 atoms, 6 bands, 587 irreducible k-points): 6 s on 4 vCPUs (Intel Xeon).", "Together these used 75 vCPU-minutes."]}}